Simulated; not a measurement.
{"formula": "BaCuBi2", "space_group": "P4/nmm", "property": "orbital make-up of the electronic states", "method": {"name": "r²SCAN+rVV10, with Löwdin's projections of the states", "program": "our DFT code", "known_error": "In our tests on 61 crystals, our DFT code and VASP agreed within 0.05 eV on a centre and 1 point on a share nine times in ten, but another choice of orbitals often changes a share by 10 to 60% of itself, and typically moves a centre by 0.1 eV, or by 0.3 for an early metal's d and 0.7 for a metal's p."}, "notes": ["Our DFT code projects the states on free atoms' orbitals, made orthogonal by Löwdin's method, and our own script averages over energy, so counts and shares are approximate.", "A shell's centre is the mean energy of the middle 80% of its filled states, over all its element's atoms, and its marks are the means around their 10% and 90% points. Its count includes its share of the bonds, so a formally empty shell has one too.", "Energies are from the Fermi level, and states are counted down to −12 eV, or −17 for Ba 5p, Bi 6s and Bi 6p. A shell may have gaps between its marks, so its centre is a mean and needn't be a level. Weight in a distant band can pull a mark far out, and the centre too.", "Densities of states are of both spins, and are converged to about 5%, except beside narrow peaks and in dips. Those at the Fermi level are averaged over about 0.1 eV, so beside a steep edge they take in its tail.", "The rest of the states lies in shells that aren't named, such as most elements' outer s, or in no orbital, as between the atoms. Most metals' empty p shells aren't projected on, so their neighbours' counts and shares take in part of that weight.", "The empty d shell of Ba is projected on for the shares, and not for the counts.", "The d shell of Ba is wide enough to take in part of the neighbours' states, so its weight at the Fermi level can be too high.", "These states are calculated without spin–orbit coupling, which would split Ba 5p and Bi 6p."], "structure": {"origin_choice": 2, "cell": {"a": 4.646, "c": 11.242}, "sites": [["Ba", "2c", 0.25, 0.25, 0.2425], ["Cu", "2a", 0.75, 0.25, 0], ["Bi", "2b", 0.75, 0.25, 0.5], ["Bi", "2c", 0.25, 0.25, 0.8778]], "relaxed_in": "r²SCAN+rVV10", "starting_structure": "a calculated one from the Alexandria database"}, "values": {"filled_shells": {"Ba 5p": {"electrons_per_atom": 6.0, "centre_eV": -13.45, "lower_mark_eV": -13.7, "upper_mark_eV": -12.7}, "Cu 3d": {"electrons_per_atom": 9.8, "centre_eV": -2.88, "lower_mark_eV": -3.5, "upper_mark_eV": -2.0}, "Bi 6s": {"electrons_per_atom": 1.8, "centre_eV": -10.59, "lower_mark_eV": -11.8, "upper_mark_eV": -7.3}, "Bi 6p": {"electrons_per_atom": 3.9, "centre_eV": -2.07, "lower_mark_eV": -4.8, "upper_mark_eV": -0.4}}, "states_at_the_fermi_level_per_eV_per_atom": 0.51, "mean_states_per_eV_per_atom_in_ranges_from_the_fermi_level": {"−1.5 to 0 eV": 0.72, "−0.3 to 0 eV": 0.61, "0 to 0.3 eV": 0.4, "0 to 1.5 eV": 0.28}, "shares_at_the_fermi_level_percent": {"Bi 6p": 62, "Ba 5d": 23, "Cu 3d": 9, "Bi 6s": 2, "the rest": 4}, "states_at_the_fermi_level_per_eV_per_atom_of_its_element": {"Ba 5d": 0.46, "Cu 3d": 0.18, "Bi 6s": 0.017, "Bi 6p": 0.63}}, "ground_state": {"method": "r²SCAN+rVV10", "program": "our DFT code", "energy_above_hull_meV_per_atom": 110, "magnetic_order": "none"}, "notes_on_the_results": {"notes": ["Within 1.5 eV of the Fermi level the density of states, per eV and atom and averaged over about 0.1 eV, is highest (0.96) at −0.80 eV. Within 1.5 eV of the Fermi level it is lowest (0.15) at +1.10 eV.", "The remaining notes are on the crystal's structure and ground state.", "Another structure of this formula, one from Alexandria in space group Cmcm, lies 37 meV per atom below the crystal."]}, "run_times": {"this_property": ["Our DFT code, r²SCAN+rVV10 single point with density of states, 2 runs (8 atoms, 256 k-points, 1,176-point k-mesh for the density of states): 24 to 41 s each on 16 vCPUs (Intel Xeon).", "Of these, the runs added for the analysis of the shells (methods run: r²SCAN+rVV10) used 6.4 vCPU-minutes.", "Of these, the runs added for the analysis of the Fermi level (methods run: r²SCAN+rVV10) used 11 vCPU-minutes.", "A calculation may also rest on runs that weren't added for it."]}}